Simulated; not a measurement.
{"title": "GeH₂C₄H₉* → GeH₂* + H* + CH₂C(CH₃)₂(g), at the two atoms of one dimer (Si–GeH₂C₄H₉ and Si–H) on Si(001)-2×1", "sort": "β-hydride elimination", "process": "epitaxy on Si from the vapour, or its doping, pretreatment or contamination", "equation": "GeH₂C₄H₉* → GeH₂* + H* + CH₂C(CH₃)₂(g)", "surface": "Si(001)-2×1: rows of dimers, eight to a cell. It is clean but for the reacting site. The site is the two atoms of one dimer (Si and Si), of which the first bears GeH₂C₄H₉ and the second H. In the equation, * marks a group on the surface.", "series": [{"series": "β-hydride elimination, as the reaction changes (crystal: Si; face: (001)-2×1; cover of the other sites: none; site: the two atoms of one dimer; other atom's group: H)", "what_changes": "the reaction", "here": "GeH₂C₄H₉* → GeH₂* + H* + CH₂C(CH₃)₂(g), at the two atoms of one dimer (Si–GeH₂C₄H₉ and Si–H)"}, {"series": "β-hydride elimination, as the crystal changes (reaction: GeH₂C₄H₉* → GeH₂* + H* + CH₂C(CH₃)₂(g); face: (001)-2×1; cover of the other sites: none; site: the two atoms of one dimer; other atom's group: H)", "what_changes": "the crystal", "here": "Si, at the two atoms of one dimer (Si–GeH₂C₄H₉ and Si–H)"}, {"series": "β-hydride elimination, as the top layers change (reaction: GeH₂C₄H₉* → GeH₂* + H* + CH₂C(CH₃)₂(g); crystal: Si; face: (001)-2×1; cover of the other sites: none; site: the two atoms of one dimer; other atom's group: H)", "what_changes": "the top layers", "here": "the crystal's own, at the two atoms of one dimer (Si–GeH₂C₄H₉ and Si–H)"}], "method": {"slab": "The slab has 7 atomic layers, and was built at the bulk's r²SCAN+rVV10 lattice constants. Its lowest two layers are held, as is the underside's ending of H. The top's reconstruction and cover were chosen, and weren't tested against others. For this record DFT relaxed all but the 64 held atoms of the slab's 161 (GeSi₁₁₂C₄H₄₄), in a periodic cell of 15.37 by 15.37 Å at 90° (2.36 nm²) that is 27.5 Å high.", "dft": "Plane-wave PAW DFT in our DFT code, with a cutoff of 510 eV (around which the plane waves fade out), the single k-point (0.25, 0.25), Gaussian smearing of 0.02 eV and a dipole correction. Each gas is one molecule in a box, at the same cutoff. Structures were converged on r²SCAN+rVV10's own forces, to 0.03 eV/Å unless a doubt says otherwise, by our optimiser, in which a learned potential only chooses the next point. Each energy is then a single point with a search for lower electronic states, magnetic ones included. The values in HSE06-D3(BJ), rev-vdW-DF2 and RPBE are such single points on r²SCAN+rVV10's structures, and not those methods' own minima or saddles. RPBE has no dispersion term, so can put a state that dispersion binds, as it does a large adsorbed molecule, far too high.", "search": "Paths were searched with the potential PET-MAD (PET-MAD-S 1.6, learned from r²SCAN without spin), with D3(BJ) added. From 3 choices of reacting atoms it relaxed 112 poses with the bonds half made, tried to climb from 16 of them to saddles, and drove the bonds from 10 other starts, and found 10 paths, repeats included. The choices were of these sorts: the group's β H atom goes to a surface Si atom that is two bonds from its site; the group's β H atom goes to a surface Si atom that is three or more bonds from its site. 3 of the lowest paths were then tried in DFT. The record gives one that runs downhill from the gas if there is one, and otherwise the lowest, preferring those without side reactions. Each saddle has a negative curvature in DFT, and was followed down on both sides. A lower path, or another reaction altogether, may exist. For the starting surface, DFT also began from a like step's form, with this step's elements put in and relaxed on a learned potential.", "zero_point_terms": "They are harmonic, from the vibrations of 15 atoms at and around the reacting bonds, with all the others held. Each is for r²SCAN+rVV10's own states, and needn't suit a method whose value is between others. None is given for a value whose free molecule isn't wholly among those atoms. ", "warnings": "The optimiser's points go through the program's interface for dynamics, which can warn of a trajectory's energy whenever the search jumps to an unrelated structure. A real change of electronic state at a given structure shows against its single point, and is then listed as a doubt."}, "known_errors": ["Too few measurements were found to check this sort of step. Against 2 barriers to ethylene's leaving from ethyl groups on Si(001), with and without Ge, with zero-point terms added and the lowest of our mechanisms for each, r²SCAN+rVV10 was off by 0.06 eV on average (3% of their mean size), and too high in 1. On the same structures the error was 0.17 eV (9%) in HSE06-D3(BJ), 0.16 eV (8%) in rev-vdW-DF2, 0.59 eV (31%) in RPBE. Both references rest on desorption peaks with an assumed prefactor, and are uncertain by about 15%.", "In 94 random steps of this kind, a second search with two to four times the tries found a path more than 0.1 eV lower, or one with no barrier, in 6, where barriers averaged 1.0 eV. Six slower ones hadn't ended, and neither search can find a mechanism that wasn't among its routes.", "On our structures, mostly of non-metals, VASP's single points repeated 133 of r²SCAN+rVV10's barriers to 0.008 eV on average (1% of their mean size), and 159 reaction energies to 0.012 eV (1%). A finer k-mesh moved such values by under 0.01 eV on average (under 1%), and by 0.17 eV at most.", "Energies are electronic ones, extrapolated to no smearing, with no zero-point, thermal or entropy terms and no spin–orbit coupling. They hold for this slab and coverage, and the slab's size wasn't varied for this case."], "doubts": ["Some of these results are doubtful; see the notes after them."], "reacting_bonds": {"site_and_mechanism": "the group's β H atom goes to a surface Si atom that is three or more bonds from its site", "bonds_to_form": ["H157–Si10"], "bonds_to_break": ["C148–H157"], "bonds_free_to_break_or_stay": ["Ge146–C148", "Ge146–C147"]}, "outcome": "One saddle was found on the path. The path's largest rise is from the surface before the step to the products apart.", "values": [{"quantity": "barrier, for a part of the step", "definition": "The energy of the saddle less that of the surface before the step.", "eV": {"r²SCAN+rVV10": 0.91, "HSE06-D3(BJ)": 1.13, "rev-vdW-DF2": 0.94, "RPBE": 1.12}, "agreement": "The slab's 3 methods with dispersion span 0.22 eV, or 24% of r²SCAN+rVV10's value.", "zero_point_term_to_add_eV": {"r²SCAN+rVV10": -0.11}}, {"quantity": "reverse barrier, for a part of the step", "definition": "The energy of the saddle less that of the path's end.", "eV": {"r²SCAN+rVV10": 0.07, "HSE06-D3(BJ)": 0.06, "rev-vdW-DF2": 0.06, "RPBE": 0.23}, "agreement": "The slab's 3 methods with dispersion span 0.01 eV.", "zero_point_term_to_add_eV": {"r²SCAN+rVV10": -0.02}}, {"quantity": "largest rise", "definition": "Each method's own largest rise from one state to a later one, between the reactants and the products, among the states that it calculated. In r²SCAN+rVV10 it's from the surface before the step to the products apart.", "eV": {"r²SCAN+rVV10": 2.06, "HSE06-D3(BJ)": 2.27, "rev-vdW-DF2": 1.95, "RPBE": 1.31}, "agreement": "The slab's 3 methods with dispersion span 0.32 eV, or 16% of r²SCAN+rVV10's value."}, {"quantity": "reaction energy", "definition": "The energy of the products apart less that of the surface before the step. It's negative where the step releases energy. The surface after was relaxed from this path's end, and may not be in its lowest form.", "eV": {"r²SCAN+rVV10": 2.06, "HSE06-D3(BJ)": 2.27, "rev-vdW-DF2": 1.95, "RPBE": 1.31}, "agreement": "The slab's 3 methods with dispersion agree on the sign, and span 0.32 eV, or 16% of r²SCAN+rVV10's value. RPBE, without dispersion, has the same sign as r²SCAN+rVV10."}, {"quantity": "reaction energy to the lowest product found", "definition": "The same equation's energy, to the lowest product of a separate search over sites and conformers, which was built by rule and relaxed by DFT. No path to that product was calculated. This case's series take this value. Its route or site, before it relaxed: the form of a like step's lowest product. In it Si15 is bonded to Si27, Si16, Si31 and Ge146; Si16 is bonded to H157, Si28, Si32 and Si15; Ge146 is bonded to H161, H160, Si15 and Si11; H157 is bonded to Si16.", "eV": {"r²SCAN+rVV10": 0.36, "HSE06-D3(BJ)": 0.57, "rev-vdW-DF2": 0.38, "RPBE": -0.27}, "agreement": "The slab's 3 methods with dispersion agree on the sign, and span 0.21 eV, or 58% of r²SCAN+rVV10's value. RPBE, without dispersion, has the opposite sign to r²SCAN+rVV10."}, {"quantity": "reaction energy before anything leaves", "definition": "The energy of the path's end less that of the surface before the step.", "eV": null, "withheld_because": ["At the path's end what is to leave hasn't yet parted from its centre, so that state isn't the product."]}, {"quantity": "desorption energy of what leaves", "definition": "The energy of the products apart less that of the path's end. It includes the surface's relaxation afterwards, and no barrier to it was searched for.", "eV": null, "withheld_because": ["At the path's end what is to leave hasn't yet parted from its centre, so that state isn't the product."]}], "notes": ["DFT reached a form of the surface 0.07 eV below the one that it began from, and energies count from the lower. A state that doesn't share that form may be too high by about as much.", "No rate is given, since the barrier or the vibrations that were calculated don't support one.", "HSE06-D3(BJ)'s values are less sure, since the program warned of the surface before the step, the saddle, the path's end and the surface after the step (dispersion reference change)."], "states": {"about": "All of these are r²SCAN+rVV10's, unless a key names another method. An atom's number is its place in the cell, and a bonded neighbour is any atom within about 1.3 times the sum of the covalent radii, which at a saddle can be a mere contact. Energies count from the surface before the step, with any arriving gas far away. An imaginary wavenumber is from DFT's curvature along a direction that the optimiser's model gave, so its size is a lower limit. Stiff vibrations are the harmonic ones above 1300 cm⁻¹, of the atoms around the reacting bonds alone. Bader's charges are left out where their basins were doubtful, and on a slab with covalent bonds between like atoms, where their signs can mislead. Löwdin's are on another scale, and are too positive by the electrons that their orbitals miss, as their mean shows. A slab's gap and edges are those of the whole thin slab at its k-points, surface states and underside included, so they aren't the material's own. Those points omit Γ, so they can overstate even the slab's gap, and serve only to compare states. Where a molecule has no bound empty level, its LUMO is a state of its box. The dipole is the whole cell's, and is positive where its positive end is on top.", "in_order": [{"state": "the surface before the step", "is": "a minimum", "energy_eV": 0.0, "lengths_Å": {"H157–Si10": 4.41, "C148–H157": 1.1, "Ge146–C148": 2.94, "Ge146–C147": 1.96}, "stiff_vibrations_per_cm": [1340, 1342, 1450, 2087, 2110, 2926, 3012, 3061], "bonded_neighbours_Å": {"Si10": "Si26 2.33, Si22 2.33, Si9 2.34", "Ge146": "H161 1.53, H160 1.53, C147 1.96, Si11 2.38", "C147": "H159 1.09, H158 1.10, C148 1.53, Ge146 1.96", "C148": "H157 1.10, C153 1.53, C149 1.53, C147 1.53", "H157": "C148 1.10"}, "loewdin_charges_e": {"Si10": 0.23, "Ge146": 0.41, "C147": -0.49, "C148": -0.05, "H157": 0.14, "mean of all atoms": 0.04}, "gap_eV": {"r²SCAN+rVV10": 0.63, "HSE06-D3(BJ)": 1.01}, "band_edges_from_the_vacuum_eV": {"r²SCAN+rVV10": {"highest_filled": -5.18, "lowest_empty": -4.54}, "HSE06-D3(BJ)": {"highest_filled": -5.35, "lowest_empty": -4.34}}, "dipole_e_Å": -0.07}, {"state": "the path's start", "is": "a minimum", "energy_eV": 0.02, "lengths_Å": {"H157–Si10": 3.03, "C148–H157": 1.1, "Ge146–C148": 3.03, "Ge146–C147": 1.97}}, {"state": "the saddle", "is": "a saddle", "energy_eV": 0.91, "lengths_Å": {"H157–Si10": 1.51, "C148–H157": 2.09, "Ge146–C148": 2.82, "Ge146–C147": 2.06}, "angles_deg": {"C148–H157–Si10": 148}, "imaginary_wavenumber_per_cm": 89, "stiff_vibrations_per_cm": [1364, 1373, 1494, 1991, 2107, 2127, 3039, 3124], "bonded_neighbours_Å": {"Si10": "H157 1.51, Si22 2.38, Si26 2.38, Si9 2.39", "Ge146": "H160 1.53, H161 1.53, C147 2.06, Si11 2.37", "C147": "H158 1.09, H159 1.09, C148 1.40, Ge146 2.06", "C148": "C147 1.40, C149 1.48, C153 1.48", "H157": "Si10 1.51"}, "loewdin_charges_e": {"Si10": 0.15, "Ge146": 0.43, "C147": -0.42, "C148": 0.27, "H157": -0.1, "mean of all atoms": 0.04}, "gap_eV": {"r²SCAN+rVV10": 0.5, "HSE06-D3(BJ)": 0.81}, "dipole_e_Å": 0.75}, {"state": "the path's end", "is": "a minimum", "energy_eV": 0.84, "lengths_Å": {"H157–Si10": 1.49, "C148–H157": 2.9, "Ge146–C148": 2.59, "Ge146–C147": 2.15}, "stiff_vibrations_per_cm": [1355, 1406, 1537, 2109, 2127, 2158, 3091, 3189], "bonded_neighbours_Å": {"Si10": "H157 1.49, Si26 2.37, Si22 2.37, Si9 2.43", "Ge146": "H160 1.53, H161 1.53, C147 2.15, Si11 2.37", "C147": "H158 1.08, H159 1.09, C148 1.38, Ge146 2.15", "C148": "C147 1.38, C153 1.48, C149 1.48", "H157": "Si10 1.49"}, "loewdin_charges_e": {"Si10": 0.13, "Ge146": 0.44, "C147": -0.37, "C148": 0.24, "H157": -0.1, "mean of all atoms": 0.04}, "gap_eV": {"r²SCAN+rVV10": 0.47, "HSE06-D3(BJ)": 0.8}, "dipole_e_Å": 0.98}, {"state": "the surface after the step", "is": "a minimum", "lengths_Å": {"H157–Si10": 1.5}, "stiff_vibrations_per_cm": [2111, 2132, 2146], "bonded_neighbours_Å": {"Si10": "H157 1.50, Si22 2.37, Si26 2.37, Si9 2.45", "Ge146": "H160 1.53, H161 1.53, H145 1.85, Si11 2.34, Si12 2.74", "H157": "Si10 1.50"}, "loewdin_charges_e": {"Si10": 0.15, "Ge146": 0.42, "H157": -0.06, "mean of all atoms": 0.04}, "gap_eV": {"r²SCAN+rVV10": 0.32, "HSE06-D3(BJ)": 0.64}, "band_edges_from_the_vacuum_eV": {"r²SCAN+rVV10": {"highest_filled": -4.79, "lowest_empty": -4.47}, "HSE06-D3(BJ)": {"highest_filled": -4.91, "lowest_empty": -4.27}}, "dipole_e_Å": 0.09, "other_bonds_since_the_reactants": "Si12–Ge146 and H145–Ge146 formed"}, {"state": "the leaving gas", "is": "a molecule of C₄H₈", "stiff_vibrations_per_cm": [1327, 1445, 1693, 3127, 3209], "bonded_neighbours_Å": {"C147": "H158 1.08, H159 1.08, C148 1.33", "C148": "C147 1.33, C149 1.50, C153 1.50"}, "loewdin_charges_e": {"C147": -0.36, "C148": 0.1, "mean of all atoms": 0.04}, "homo_lumo_gap_eV": {"r²SCAN+rVV10": 5.79, "HSE06-D3(BJ)": 6.18}}]}, "structures": {"about": "Positions in Å of the reacting groups and the atoms that hold them, with the vacuum along +z. The slab is periodic in its plane, so two bonded atoms may be printed a cell apart. The minima and saddles are r²SCAN+rVV10's.", "the path's start": "Si9 0.62 7.68 15.27; Si10 2.84 7.69 14.53; Si11 8.49 7.69 15.04; Si22 3.73 5.66 13.78; Si26 3.73 9.72 13.80; Ge146 7.41 7.58 17.15; C147 5.58 7.04 16.67; C148 4.49 7.05 17.75; C149 4.84 6.15 18.92; H150 4.01 6.09 19.63; H151 5.08 5.14 18.59; H152 5.70 6.54 19.46; C153 4.15 8.47 18.20; H154 3.30 8.46 18.89; H155 5.00 8.92 18.72; H156 3.90 9.11 17.36; H157 3.58 6.63 17.27; H158 5.30 7.70 15.84; H159 5.68 6.03 16.25; H160 8.10 6.53 18.03; H161 7.47 8.93 17.86", "the saddle": "Si9 0.53 7.69 15.24; Si10 2.90 7.69 14.95; Si11 8.62 7.69 14.89; Si22 3.68 5.73 13.84; Si26 3.68 9.64 13.84; Ge146 7.79 7.67 17.11; C147 5.81 7.64 16.53; C148 5.03 7.66 17.69; C149 4.67 6.40 18.40; H150 3.59 6.37 18.55; H151 4.98 5.51 17.85; H152 5.12 6.40 19.40; C153 4.67 8.94 18.35; H154 3.61 8.93 18.62; H155 5.22 9.04 19.29; H156 4.87 9.80 17.72; H157 3.40 7.68 16.38; H158 5.75 8.53 15.91; H159 5.77 6.71 15.96; H160 8.00 6.43 17.97; H161 7.96 8.93 17.96", "the path's end": "Si9 0.57 7.69 15.29; Si10 2.98 7.69 14.98; Si11 8.58 7.68 14.84; Si22 3.69 5.74 13.83; Si26 3.69 9.64 13.83; Ge146 8.08 7.61 17.15; C147 6.02 7.02 17.09; C148 5.74 7.71 18.26; C149 5.84 7.06 19.59; H150 4.82 6.98 19.99; H151 6.27 6.06 19.53; H152 6.40 7.67 20.29; C153 5.24 9.11 18.20; H154 4.16 9.08 18.40; H155 5.69 9.73 18.98; H156 5.38 9.57 17.23; H157 3.54 7.69 16.37; H158 5.69 7.44 16.15; H159 6.12 5.94 17.12; H160 8.67 6.51 18.04; H161 8.15 8.93 17.92"}, "notes_on_the_results": {"doubts": ["Ge146–C147 is still whole at the path's end. No saddle was sought for its breaking, so the saddles given are those of other parts of the step.", "The program warned of the lowest product in HSE06-D3(BJ) (dispersion reference change).", "Another proposed path, which might be lower, came to nothing in DFT. It reacted in another way first.", "This path's product lies 1.7 eV above the lowest that was found in r²SCAN+rVV10, so the rise to it is this path's alone, and the step's may be far lower."]}, "run_times": ["relaxations with the learned potential PET-MAD and D3(BJ) (161 atoms): 200 s on 8 vCPUs (AMD EPYC).", "r²SCAN+rVV10 relaxation in our DFT code, with the learned potential PET-MAD choosing the steps, 19 runs (149 to 161 atoms): 66 to 893 s each on 16 vCPUs (AMD EPYC, AMD EPYC 9755, Intel Xeon).", "r²SCAN+rVV10 single point in our DFT code, with a search for lower electronic states, 22 runs (149 to 161 atoms): 176 to 1,980 s each on 16 vCPUs (AMD EPYC, AMD EPYC 9755, Intel Xeon).", "search for the step's paths with the learned potential PET-MAD and D3(BJ) (161 atoms): 1,137 s on 16 vCPUs (Intel Xeon).", "r²SCAN+rVV10 search for saddles and their ends in our DFT code, with the learned potential PET-MAD choosing the steps (161 atoms): 14,856 s on 16 vCPUs (Intel Xeon).", "search for the lowest product with the learned potential PET-MAD and D3(BJ), 2 runs (161 atoms): 455 to 661 s each on 16 vCPUs (AMD EPYC).", "r²SCAN+rVV10 relaxation of a molecule in our DFT code, with the learned potential PET-MAD choosing the steps (12 atoms): 54 s on 8 vCPUs (Intel Xeon).", "r²SCAN+rVV10 single point of a molecule in our DFT code, with a search for lower electronic states (12 atoms): 50 s on 8 vCPUs (AMD EPYC).", "rev-vdW-DF2 single point in our DFT code, with a search for lower electronic states, 2 runs (149 to 161 atoms): 89 to 195 s each on 16 vCPUs (AMD EPYC, AMD EPYC 9755).", "RPBE single point in our DFT code, with a search for lower electronic states, 2 runs (149 to 161 atoms): 97 to 152 s each on 16 vCPUs (AMD EPYC 9755, Intel Xeon).", "HSE06-D3(BJ) single point in our DFT code, with a search for lower electronic states, 2 runs (149 to 161 atoms): 24 s each on one H100.", "rev-vdW-DF2 single point of a molecule in our DFT code, with a search for lower electronic states (12 atoms): 21 s on 8 vCPUs (AMD EPYC).", "RPBE single point of a molecule in our DFT code, with a search for lower electronic states (12 atoms): 12 s on 8 vCPUs (AMD EPYC).", "HSE06-D3(BJ) single point of a molecule in our DFT code, with a search for lower electronic states (12 atoms): 31 s on 8 vCPUs (AMD EPYC).", "rev-vdW-DF2 single points on 3 structures in our DFT code, with a search for lower electronic states (161 atoms): 339 s on 16 vCPUs (Intel Xeon 6975P-C).", "RPBE single points on 3 structures in our DFT code, with a search for lower electronic states (161 atoms): 416 s on 16 vCPUs (Intel Xeon 6975P-C).", "HSE06-D3(BJ) single points on 3 structures in our DFT code, with a search for lower electronic states (161 atoms): 71 s on one H100.", "r²SCAN+rVV10 force constants by finite differences in our DFT code, 4 runs (149 to 161 atoms): 861 to 2,508 s each on 16 vCPUs (AMD EPYC, AMD EPYC 9755, Intel Xeon).", "r²SCAN+rVV10 force constants by finite differences in our DFT code (12 atoms): 143 s on 8 vCPUs (AMD EPYC)."]}